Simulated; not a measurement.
{"formula": "CrP2O7", "space_group": "P2_1", "property": "band gap and magnetic moments under pressure", "method": {"name": "r²SCAN+U (U = 1 eV on Cr), from cells of slightly less and more volume with the shape and atoms relaxed, at 0 K", "program": "dft", "known_error": "In our tests of r²SCAN on nine mostly stiff crystals without moments, the gap's dE/d ln V was on average 1.0 eV from the measured one and its dE/dP 7 meV per GPa, though a soft crystal's error per GPa can be many times that, and those tests say nothing of a magnet's slopes."}, "notes": ["The remaining notes are on the crystal's structure and ground state.", "r²SCAN+U can choose the wrong magnetic order, or give one to a crystal that really has none."], "caution": "Some of these results are doubtful; see the notes after them.", "values": {"gap_slope_with_pressure_meV_per_GPa": 6.9, "gap_slope_with_log_volume_eV": -0.42, "least_direct_gap_slope_with_log_volume_eV": null, "log_moment_slope_with_log_volume": 0.4, "hydrostatic_bulk_modulus_GPa": 61.5}, "structure": {"cell": {"a": 4.726, "b": 7.891, "c": 6.898, "beta": 106.08}, "sites": [["Cr", "2a", 0.2224, 0, 0.229], ["P", "2a", 0.2313, 0.7371, 0.6081], ["P", "2a", 0.3862, 0.315, 0.0031], ["O", "2a", 0.0324, 0.1834, 0.3219], ["O", "2a", 0.1379, 0.8399, 0.4188], ["O", "2a", 0.1406, 0.4448, 0.9545], ["O", "2a", 0.2828, 0.1351, 0.0114], ["O", "2a", 0.4186, 0.8237, 0.1406], ["O", "2a", 0.4211, 0.8639, 0.7756], ["O", "2a", 0.4262, 0.5833, 0.5955]], "relaxed_in": "r²SCAN+U (U = 1 eV on Cr)", "starting_structure": "a calculated one from the Materials Project"}, "ground_state": {"method": "r²SCAN+U", "program": "dft", "energy_above_hull_meV_per_atom": 24, "band_gap_eV": 0.62, "magnetic_order": "ferromagnetic"}, "notes_on_the_results": {"notes": ["With 2% less and more volume (steps of 0.02 in ln V), and the shape and atoms relaxed, in the same magnetic order, the pressure changes by +1.22 and −1.24 GPa, which is a bulk modulus of 61.5 GPa. Each 1% of volume changes a by 0.26%, b by 0.52% and c by 0.03%, and the angles too.", "The r²SCAN+U gap changes by +5 meV when squeezed and by −12 meV when stretched, so dE/d ln V is −0.42 eV and dE/dP is 6.9 meV per GPa. The two sides differ, so that slope is rough.", "The least direct gap changes by +42 meV when squeezed and by −54 meV when stretched. Those make no single slope. The squeezed side alone gives a dE/d ln V of −2.10 eV and the stretched side −2.68, and neither counts as a result.", "The integral of the spin density's size, which is 0.25 μB per atom, changes by −0.70% when squeezed and by +0.88% when stretched, so d ln m/d ln V is 0.40. The net moment doesn't change.", "A slope of under 1 eV in the volume is within the method's error, so even its sign is unsure.", "The remaining notes are on the crystal's structure and ground state.", "In our tests on oxides of tetravalent or pentavalent Cr, so narrow a gap in r²SCAN with a U was typically a quarter of HSE06's. So it may be several times too narrow, though the only one that we could set against measurement was too wide."]}, "run_times": {"this_property": ["r²SCAN+U relaxation in a fixed cell, 9 runs (20 atoms, 160 k-points, spin-polarised): from 69 s (4 steps) to 1.9 min (6 steps) on 16 vCPUs (AMD EPYC), summing to 13 min.", "r²SCAN+U single point with band energies, 3 runs (20 atoms, 160 k-points, bands at 53 k-points, spin-polarised): 34 to 41 s each on 16 vCPUs (AMD EPYC), summing to 1.9 min.", "Together these used 4.0 vCPU-hours."]}}